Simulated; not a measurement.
{"formula": "LaIr", "space_group": "Pnma", "property": "optical response and colour of a metal", "method": {"name": "r²SCAN", "program": "dft", "known_error": "In our tests on 21 metals, its reflectance near 633 nm missed the measured one by 4 percentage points in the median, but by 19 to 28 in copper, TiN and AuAl₂, and in an earlier test by 38 in VN."}, "notes": ["The spectrum is that of independent particles, without local fields or spin–orbit coupling. The free electrons' damping isn't calculated, but taken as 0.1 eV. The transitions between bands are smeared by 0.1 eV, and their lifetimes, which would smooth peaks and dips, are left out.", "A reflectance is a flat surface's at normal incidence, and the colour is that of its mirror reflection in daylight. They and ε are means over polarisations. The film is free-standing and has that mean ε, and the sunlight is AM1.5G. The sphere is far smaller than the wavelength, and a value for a range is a mean over photon energy.", "r²SCAN misplaces the f levels of La, so the transitions from or to them are unreliable.", "The lowest plasmon is taken as the first energy at which ε₁ rises through zero with an ε₂ under 2, or under 5 if that zero is sharp. The strongest peak of energy loss can lie far higher. Over 8 eV ε₁ often grazes zero, so the plasmon can be many eV wide, and another zero could have counted. Its energy hasn't been tested against measurement."], "structure": {"cell": {"a": 7.74, "b": 4.209, "c": 5.896}, "sites": [["La", "4c", 0.1775, 0.25, 0.1379], ["Ir", "4c", 0.0519, 0.25, 0.6436]], "relaxed_in": "r²SCAN", "starting_structure": "a calculated one from the Alexandria database"}, "values": {"unscreened_plasma_energy_of_free_electrons_eV": 2.37, "least_unscreened_plasma_energy_over_polarisations_eV": 1.87, "polarisation_of_plasmon_and_onset": "along b", "lowest_plasmon_eV": 10.91, "interband_onset_eV": null, "reflectance_percent": {"450 nm": 61, "550 nm": 61, "633 nm": 62, "650 nm": 62}, "permittivity_at_633_nm": {"ε1": 1.8, "ε2": 34}, "interband_ε2": {"0.5 eV": 26, "0.75 eV": 38, "1 eV": 42, "1.25 eV": 37, "1.5 eV": 39, "2 eV": 33, "3 eV": 18, "5 eV": 8.2}, "colour_CIELAB": {"L*": 82, "a*": 1, "b*": 1, "C*": 1}, "sunlight_absorbed_by_an_opaque_piece_percent": 40, "daylight_through_a_10_nm_film_percent": 14, "width_of_hyperbolic_range_eV": 0.0, "absorption_of_a_small_sphere_in_water_um2_per_um3": {"400 to 700 nm": 10, "700 to 1350 nm": 2.8}, "mean_interband_ε2_from_800_to_2500_nm": 37}, "ground_state": {"method": "r²SCAN", "program": "dft", "energy_above_hull_meV_per_atom": 81, "magnetic_order": "none"}, "notes_on_the_results": {"notes": ["The free electrons' plasma energy is 2.37 eV (2.0 along a, 3.1 along b and 1.9 along c). The plasmon is given for light polarised along b, where the crystal conducts best. That polarisation's ε₁ first rises through zero at 0.33 eV, but with an ε₂ of 59 that is too damped to count as a plasmon. The lowest zero that is sharp, or has little loss, is the plasmon at 10.91 eV.", "Up to 8 eV, the mean ε₂ of the transitions between bands has a local peak of 44 at 0.9 eV. For light polarised along b, the ε₂ of the transitions between bands is already over 1 at 0.3 eV, the lowest energy that is looked at, so no onset is given. A clear window, in which it stays under 1 just above the plasmon, is looked for only where the plasmon lies under 5 eV.", "At 633 nm, by axis, ε is 13 + 35i along a, −8.2 + 39i along b and 0.63 + 28i along c. Depending on the polarisation, it reflects 59% along a, 67% along b and 59% along c, a contrast of 9 points by the unrounded values.", "The absorption of a small sphere of it in water has no strong, clear peak between 0.5 and 5 eV, but rises to 67 μm² per μm³ by 5 eV. The sphere's plasmon needs ε₁ near −3.5 and a small ε₂.", "From 1.76 eV to 2.73 eV, ε₁ is negative for one polarisation and positive for another. But to count as hyperbolic it has to be larger in size than ε₂ in both, and no such range is 0.05 eV wide. Within that stretch it comes nearest at 2.05 eV, where ε is 9.9 + 35i along a, −9.7 + 35i along b and 1.1 + 27i along c.", "The remaining notes are on the crystal's structure and ground state.", "The crystal lies 81 meV per atom above another structure of this formula, one from Alexandria in space group P6_3/mmc."]}, "run_times": {"this_property": ["r²SCAN single point with independent-particle optics (8 atoms, 320 k-points, 160-point k-mesh for the optics, 180 bands, k·p interpolation between the k-points): 2.2 min on 4 vCPUs (Intel Xeon)."]}}